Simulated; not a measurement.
{"formula": "YPd7Ge2", "space_group": "I4/mmm", "property": "orbital make-up of the electronic states", "method": {"name": "r²SCAN, with Löwdin's projections of the states", "program": "our DFT code", "known_error": "In our tests on 61 crystals, our DFT code and VASP agreed within 0.05 eV on a centre and 1 point on a share nine times in ten, but another choice of orbitals often changes a share by 10 to 60% of itself, and typically moves a centre by 0.1 eV, or by 0.3 for an early metal's d and 0.7 for a metal's p."}, "notes": ["Our DFT code projects the states on free atoms' orbitals, made orthogonal by Löwdin's method, and our own script averages over energy, so counts and shares are approximate.", "A shell's centre is the mean energy of the middle 80% of its filled states, over all its element's atoms, and its marks are the means around their 10% and 90% points. Its count includes its share of the bonds, so a formally empty shell has one too.", "Energies are from the Fermi level, and states are counted down to −12 eV, or −17 for Y 4d, Ge 4s and Ge 4p. A shell may have gaps between its marks, so its centre is a mean and needn't be a level. Weight in a distant band can pull a mark far out, and the centre too.", "Densities of states are of both spins, and are converged to about 5%, except beside narrow peaks and in dips. Those at the Fermi level are averaged over about 0.1 eV, so beside a steep edge they take in its tail.", "The rest of the states lies in shells that aren't named, such as most elements' outer s, or in no orbital, as between the atoms. Most metals' empty p shells aren't projected on, so their neighbours' counts and shares take in part of that weight.", "The d shell of Y is wide enough to take in part of the neighbours' states, so its weight in the filled states and at the Fermi level can be too high."], "values": {"filled_shells": {"Y 4d": {"electrons_per_atom": 2.0, "centre_eV": -2.95, "lower_mark_eV": -4.8, "upper_mark_eV": -0.7}, "Pd 4d": {"electrons_per_atom": 9.3, "centre_eV": -3.22, "lower_mark_eV": -4.9, "upper_mark_eV": -1.7}, "Ge 4s": {"electrons_per_atom": 1.4, "centre_eV": -9.46, "lower_mark_eV": -10.6, "upper_mark_eV": -2.3}, "Ge 4p": {"electrons_per_atom": 2.7, "centre_eV": -4.24, "lower_mark_eV": -5.9, "upper_mark_eV": -1.0}}, "states_at_the_fermi_level_per_eV_per_atom": 0.27, "mean_states_per_eV_per_atom_in_ranges_from_the_fermi_level": {"−1.5 to 0 eV": 0.43, "−0.3 to 0 eV": 0.3, "0 to 0.3 eV": 0.26, "0 to 1.5 eV": 0.3}, "shares_at_the_fermi_level_percent": {"Pd 4d": 37, "Ge 4p": 26, "Y 4d": 10, "Ge 4s": 6, "the rest": 22}, "states_at_the_fermi_level_per_eV_per_atom_of_its_element": {"Y 4d": 0.26, "Pd 4d": 0.14, "Ge 4s": 0.078, "Ge 4p": 0.34}}, "structure": {"cell": {"a": 4.057, "c": 20.315}, "sites": [["Y", "2a", 0, 0, 0], ["Pd", "2b", 0, 0, 0.5], ["Pd", "4d", 0, 0.5, 0.25], ["Pd", "8g", 0, 0.5, 0.1043], ["Ge", "4e", 0, 0, 0.3253]], "relaxed_in": "r²SCAN", "starting_structure": "a calculated one from the Alexandria database"}, "ground_state": {"method": "r²SCAN", "program": "our DFT code", "energy_above_hull_meV_per_atom": 31, "magnetic_order": "none"}, "notes_on_the_results": {"notes": ["Within 1.5 eV of the Fermi level the density of states, per eV and atom and averaged over about 0.1 eV, is highest (0.87) at the lower end of that range. Within 1.5 eV of the Fermi level it is lowest (0.16) at −0.60 eV."]}, "run_times": {"this_property": ["Our DFT code, r²SCAN single point with density of states (10 atoms, 9×9×9 k-mesh, 17×17×17 k-mesh for the density of states): 32 s on 16 vCPUs (AMD EPYC)."]}}